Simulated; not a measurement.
{"formula": "CuPS3", "space_group": "P4_2/mnm", "property": "elastic stiffness", "method": {"name": "r²SCAN, from the stresses under strains of about 1% with the atoms relaxed, at 0 K", "program": "dft", "known_error": "In our tests of r²SCAN on semiconductors and insulators without moments, the bulk modulus was typically 6% from the measured one (167 crystals), and the shear modulus 4%, mostly too high (57)."}, "notes": ["The constants are the independent ones, in Voigt's notation, with x along a and y in the plane of a and b.", "The first three moduli are a polycrystal's, as Hill's means of Reuss's and Voigt's bounds, and they give the sound speeds and the Debye temperature. The hydrostatic bulk modulus is a single crystal's, in the limit of zero pressure. The minimum conductivity is Cahill's estimate of what vibrations alone would carry in the same solid fully disordered, at high temperature, and isn't the crystal's.", "An elastically stable crystal can still have unstable vibrations.", "The remaining notes are on the crystal's structure and ground state.", "r²SCAN puts Cu's and Ag's filled d levels too high, so such a compound's gap is typically 0.6 to 1.1 eV too narrow, and can close."], "structure": {"cell": {"a": 5.318, "c": 14.904}, "sites": [["Cu", "4d", 0, 0.5, 0.25], ["P", "4e", 0, 0, 0.0957], ["S", "4f", 0.209, 0.209, 0], ["S", "8j", 0.2671, 0.2671, 0.3365]], "relaxed_in": "r²SCAN", "starting_structure": "a calculated one from the Materials Project"}, "values": {"bulk_modulus_GPa": 31.6, "shear_modulus_GPa": 15.6, "young_modulus_GPa": 40.3, "poisson_ratio": 0.29, "elastically_stable": true, "elastic_constants_GPa": {"C11": 38.3, "C12": 16.6, "C13": 30.3, "C33": 91.8, "C44": 16.0, "C66": 19.6}, "density_g_per_cm3": 3.0, "hydrostatic_bulk_modulus_GPa": 27.3, "bulk_modulus_bounds_GPa": [27.3, 35.9], "shear_modulus_bounds_GPa": [14.9, 16.4], "universal_anisotropy_index": 0.82, "bulk_over_shear_modulus": 2.02, "young_moduli_along_x_y_z_GPa": [26.8, 26.8, 58.4], "linear_compressibilities_along_x_y_z_per_TPa": [19.2, 19.2, -1.78], "longitudinal_sound_speed_km_per_s": 4.18, "transverse_sound_speed_km_per_s": 2.28, "mean_sound_speed_km_per_s": 2.55, "debye_temperature_K": 274, "minimum_lattice_thermal_conductivity_W_per_m_K": 0.64}, "ground_state": {"method": "r²SCAN", "program": "dft", "energy_above_hull_meV_per_atom": 0, "magnetic_order": "none"}, "run_times": {"this_property": ["r²SCAN relaxation in a fixed cell for the elastic constants, 5 runs (20 atoms, 50 k-points): from 7 s (1 step) to 2.0 min (6 steps) on 16 vCPUs (AMD EPYC), summing to 4.7 min."]}}